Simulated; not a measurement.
{"formula": "Mn2AlB2", "space_group": "P4/mbm", "property": "orbital make-up of the electronic states", "method": {"name": "r²SCAN, with Löwdin's projections of the states", "program": "our DFT code", "known_error": "In our tests on 61 crystals, our DFT code and VASP agreed within 0.05 eV on a centre and 1 point on a share nine times in ten, but another choice of orbitals often changes a share by 10 to 60% of itself, and typically moves a centre by 0.1 eV, or by 0.3 for an early metal's d and 0.7 for a metal's p."}, "notes": ["Our DFT code projects the states on free atoms' orbitals, made orthogonal by Löwdin's method, and our own script averages over energy, so counts and shares are approximate.", "A shell's centre is the mean energy of the middle 80% of its filled states, over all its element's atoms, and its marks are the means around their 10% and 90% points. Its count includes its share of the bonds, so a formally empty shell has one too.", "Energies are from the Fermi level, and states are counted down to −12 eV, or −17 for Al 3p and B 2p. A shell may have gaps between its marks, so its centre is a mean and needn't be a level. Weight in a distant band can pull a mark far out, and the centre too.", "Densities of states are of both spins, and are converged to about 5%, except beside narrow peaks and in dips. Those at the Fermi level are averaged over about 0.1 eV, so beside a steep edge they take in its tail.", "The rest of the states lies in shells that aren't named, such as most elements' outer s, or in no orbital, as between the atoms. Most metals' empty p shells aren't projected on, so their neighbours' counts and shares take in part of that weight.", "The remaining notes are on the crystal's structure and ground state.", "r²SCAN can give a metal moments that are too large, or that the real one lacks, and can choose the wrong order."], "caution": "The crystal's structure or ground state is in some doubt; see the notes after the results.", "structure": {"cell": {"a": 5.583, "c": 2.814}, "sites": [["Mn", "4g", 0.1704, 0.6704, 0], ["Al", "2b", 0, 0, 0.5], ["B", "4h", 0.3857, 0.8857, 0.5]], "relaxed_in": "r²SCAN", "starting_structure": "a calculated one from the Alexandria database"}, "values": {"filled_shells": {"Mn 3d": {"electrons_per_atom": 6.0, "centre_eV": -2.31, "lower_mark_eV": -5.6, "upper_mark_eV": -0.5}, "Al 3p": {"electrons_per_atom": 2.0, "centre_eV": -5.57, "lower_mark_eV": -10.8, "upper_mark_eV": -2.1}, "B 2p": {"electrons_per_atom": 2.6, "centre_eV": -5.12, "lower_mark_eV": -9.3, "upper_mark_eV": -2.3}}, "states_at_the_fermi_level_per_eV_per_atom": 0.15, "mean_states_per_eV_per_atom_in_ranges_from_the_fermi_level": {"−1.5 to 0 eV": 0.71, "−0.3 to 0 eV": 0.41, "0 to 0.3 eV": 0.13, "0 to 1.5 eV": 0.43}, "shares_at_the_fermi_level_percent": {"Mn 3d": 90, "B 2p": 6, "Al 3p": 2, "the rest": 2}, "states_at_the_fermi_level_per_eV_per_atom_of_its_element": {"Mn 3d": 0.35, "Al 3p": 0.018, "B 2p": 0.024}}, "ground_state": {"method": "r²SCAN", "program": "our DFT code", "energy_above_hull_meV_per_atom": 39, "magnetic_order": "antiferromagnetic"}, "notes_on_the_results": {"notes": ["Within 1.5 eV of the Fermi level the density of states, per eV and atom and averaged over about 0.1 eV, is highest (0.99) at −0.95 eV. It stays above half of that from −1.88 to −0.18 eV, which reaches beyond those 1.5 eV. Within 1.5 eV of the Fermi level it is lowest (0.11) at +0.10 eV.", "The remaining notes are on the crystal's structure and ground state.", "The crystal lies 39 meV per atom above another structure of this formula, a measured one (COD 1534243) in space group Cmmm."]}, "run_times": {"this_property": ["Our DFT code, r²SCAN single point with density of states (20 atoms, 7×7×7 k-mesh, 12×12×12 k-mesh for the density of states, spin-polarised): 63 s on 16 vCPUs (AMD EPYC)."]}}